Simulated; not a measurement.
{"formula": "Be2Sn2As3P", "space_group": "C2", "property": "surface energy and band edges", "of": {"face": "(1 0 0)", "terminations": ["2 As, with BeSn at 1.42 Å beneath it as cut", "BeSn, with AsP at 1.37 Å beneath it as cut"]}, "method": {"name": "r²SCAN on a slab", "program": "dft"}, "notes": ["The cut breaks 6.5 Be–As (2.28 Å) and 6.5 Sn–As (2.61 Å) bonds per nm², for the two new faces together.", "The slab's two sides differ, so its energy and stress are their means, and any pair of numbers is in the order of the terminations.", "The slab is bare and stoichiometric. A learned potential (PET-OMat) chose its cut.", "The values leave out spin–orbit coupling."], "caution": "Some of these results are doubtful; see the notes after them.", "values": {"mean_surface_energy_J_per_m2": null, "ionisation_energy_eV": null, "electron_affinity_eV": null}, "structure": {"cell": {"a": 12.473, "b": 5.562, "c": 5.561, "beta": 116.28}, "sites": [["Be", "4c", 0.1214, 0, 0.3804], ["Sn", "4c", 0.1241, 0.4876, 0.87], ["As", "2a", 0, 0.7955, 0], ["As", "4c", 0.2499, 0.7439, 0.6952], ["P", "2b", 0, 0.1954, 0.5]], "relaxed_in": "r²SCAN", "starting_structure": "a calculated one from the Open Quantum Materials Database", "slab": {"atoms": 32, "thickness_A": 22.4, "surface_cell": {"a": 5.56, "b": 5.56, "gamma": 90.0}}}, "ground_state": {"method": "r²SCAN", "program": "dft", "energy_above_hull_meV_per_atom": 3, "magnetic_order": "none"}, "notes_on_the_results": {"notes": ["As cut, the slab has an electric field inside, from a polar cut or from charge that passes between its sides, and it wasn't relaxed. Another termination of this face needn't have one. Such a field tilts a slab's levels, and makes its energy depend on its thickness. So its figures are unreliable, and none is given as a value.", "The remaining notes are on the crystal's structure and ground state.", "At its size, the gap in r²SCAN is typically 20 to 40% too narrow, by our tests, and can be under half the real one."], "on_the_method": {"known_error": "None applies, since it gives no value."}}, "run_times": {"this_property": ["The learned potential PET-OMat, first guess at the structure, which DFT may not use (8 atoms): 14 s on 4 vCPUs (AMD EPYC).", "The learned potential PET-OMat, screening and relaxations of candidate slabs, 4 runs (at most 128 atoms): from 44 s (1 face) to 4.0 min (15 faces) on 16 vCPUs (Intel Xeon), summing to 6.7 min.", "r²SCAN single point, 29 runs: from 13 s (24 atoms, 12 k-points, cell with vacuum) to 2.4 min (40 atoms, 80 k-points, cell with vacuum) on 16 vCPUs (AMD EPYC), summing to 28 min.", "r²SCAN single point, 5 runs: from 28 s (8 atoms, 225 k-points) to 39 s (24 atoms, 9 k-points, cell with vacuum) on 4 vCPUs (AMD EPYC), summing to 2.7 min.", "r²SCAN relaxation in a fixed cell, 13 runs (cell with vacuum): from 37 s (24 atoms, 16 k-points, 4 steps) to 2.2 min (40 atoms, 42 k-points, 7 steps) on 16 vCPUs (AMD EPYC), summing to 15 min.", "r²SCAN single point with band energies, 5 runs (cell with vacuum): from 73 s (40 atoms, 25 k-points, bands at 20 k-points) to 3.5 min (80 atoms, 18 k-points, bands at 18 k-points) on 16 vCPUs (AMD EPYC), summing to 12 min.", "r²SCAN single point with band energies, 2 runs (8 atoms, bands at 1 k-point): 13 s (135 k-points) and 16 s (5×5×5 k-mesh) on 4 vCPUs (AMD EPYC).", "HSE06 single point with band energies (8 atoms, 5×5×5 k-mesh, bands at 3 k-points): 44 s on 16 vCPUs (AMD EPYC).", "HSE06 single point, 6 runs (cell with vacuum): from 4.1 min (24 atoms, 9 k-points) to 2.3 h (48 atoms, 6 k-points) on 16 vCPUs (AMD EPYC), summing to 6.4 h.", "Together these used 119 vCPU-hours.", "These runs were for 7 cuts of its faces together."]}}